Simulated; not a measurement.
{"formula": "Lu2CTe", "space_group": "P6_3/mmc", "property": "optical response and colour of a metal", "method": {"name": "r²SCAN", "program": "dft", "known_error": "In our tests on 21 metals, its reflectance near 633 nm missed the measured one by 4 percentage points in the median, but by 19 to 28 in copper, TiN and AuAl₂, and in an earlier test by 38 in VN."}, "notes": ["The spectrum is that of independent particles, without local fields or spin–orbit coupling. The free electrons' damping isn't calculated, but taken as 0.1 eV. The transitions between bands are smeared by 0.1 eV, and their lifetimes, which would smooth peaks and dips, are left out.", "A reflectance is a flat surface's at normal incidence, and the colour is that of its mirror reflection in daylight. They and ε are means over polarisations. The film is free-standing and has that mean ε, and the sunlight is AM1.5G. The sphere is far smaller than the wavelength, and a value for a range is a mean over photon energy. The dip is the lowest clear local minimum from 390 to 750 nm, and its place is only rough.", "The lowest plasmon is taken as the first energy at which ε₁ rises through zero with an ε₂ under 2, or under 5 if that zero is sharp. The strongest peak of energy loss can lie far higher."], "structure": {"cell": {"a": 3.74, "c": 13.586}, "sites": [["Lu", "4f", "1/3", "2/3", 0.5922], ["C", "2a", 0, 0, 0], ["Te", "2c", "1/3", "2/3", 0.25]], "relaxed_in": "r²SCAN", "starting_structure": "a calculated one from the Open Quantum Materials Database"}, "values": {"unscreened_plasma_energy_of_free_electrons_eV": 2.08, "least_unscreened_plasma_energy_over_polarisations_eV": 1.4, "polarisation_of_plasmon_and_onset": "across c", "lowest_plasmon_eV": 0.66, "interband_onset_eV": null, "width_of_clear_window_above_plasmon_eV": 0.0, "reflectance_percent": {"450 nm": 34, "550 nm": 36, "633 nm": 37, "650 nm": 37}, "permittivity_at_633_nm": {"ε1": 9.8, "ε2": 8.2}, "dip_in_reflectance": {"wavelength_nm": 390, "reflectance_percent": 26}, "interband_ε2": {"0.5 eV": 4.2, "0.75 eV": 0.71, "1 eV": 4.2, "1.25 eV": 6.9, "1.5 eV": 7.2, "2 eV": 8.0, "3 eV": 6.4, "5 eV": 11}, "colour_CIELAB": {"L*": 67, "a*": -3, "b*": 3, "C*": 4}, "sunlight_absorbed_by_an_opaque_piece_percent": 65, "daylight_through_a_10_nm_film_percent": 39, "width_of_hyperbolic_range_eV": 0.03, "absorption_of_a_small_sphere_in_water_um2_per_um3": {"400 to 700 nm": 13, "700 to 1350 nm": 3.5}, "mean_interband_ε2_from_800_to_2500_nm": 4.4}, "ground_state": {"method": "r²SCAN", "program": "dft", "energy_above_hull_meV_per_atom": 0, "magnetic_order": "none"}, "notes_on_the_results": {"notes": ["The free electrons' plasma energy is 2.08 eV (2.4 across c and 1.4 along c). The plasmon is given for light polarised across c, where the crystal conducts best. With the transitions between bands, the lowest plasmon lies at 0.66 eV, where that polarisation's ε₁ rises through zero and ε₂, with the free electrons' part, is 3.7. With such a loss a zero counts only if its width is under a fifth of its energy, and this one's width is 0.13 eV, which depends on the assumed damping. By axis, the lowest plasmons are: 0.66 eV across c and none under 8 eV (a zero at 0.38 eV is too damped) along c.", "Up to 8 eV, the mean ε₂ of the transitions between bands has local peaks of 13 at 2.5 eV and 11 at 5.2 eV. For light polarised across c, the ε₂ of the transitions between bands is already over 1 at 0.3 eV, the lowest energy that is looked at, so no onset is given. It is over 1 at the plasmon, so no clear window, in which it would stay under 1, opens there.", "At 633 nm, depending on the polarisation, it reflects 35% across c and 40% along c, a contrast of 5 points.", "Between 0.5 and 5 eV, a small sphere of it in water absorbs with its most prominent peak at 0.62 eV, where its cross-section for each volume is 8.9 μm² per μm³ and ε is −2.4 + 4.8i for the polarisation that absorbs most. By 5 eV that cross-section has risen further, to 32. The sphere's plasmon needs ε₁ near −3.5 and a small ε₂.", "From 6.76 eV to 7.77 eV, ε₁ is negative for one polarisation and positive for another, and that is the widest of several such stretches. But to count as hyperbolic it has to be larger in size than ε₂ in both, and no such range is 0.05 eV wide. Within that stretch it comes nearest at 7.08 eV, where ε is 1.1 + 6.8i across c and −4.2 + 8.6i along c."]}, "run_times": {"this_property": ["r²SCAN single point with independent-particle optics (8 atoms, 576 k-points, 139 bands, k·p interpolation between the k-points): 2.3 min on 4 vCPUs (Intel Xeon)."]}}